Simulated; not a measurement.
{"formula": "Er3NiSi3", "space_group": "C2/m", "property": "relaxed structure and formation energy", "method": {"name": "r²SCAN", "program": "our DFT code", "known_error": "On compounds of trivalent lanthanides with 4f in the core in our tests, it missed measured volumes by 1.5% and five formation enthalpies by 0.1 eV per atom on average. Its competing phases and elements may have used one too. Put on one zero, their energies agreed within 0.13 meV per atom in nine of ten, but about one magnetic run in fifty ended in another state."}, "notes": ["A learned potential took the relaxation's first steps, and DFT finished it. No distortion of lower symmetry was looked for, except any that an order of spins or orbitals brings, so the crystal may be unstable against one.", "The hull is built from a list of measured and predicted phases of these elements, in the same method. Most of those were relaxed by a learned potential and then loosely by DFT, which in a few left the potential's cell as it was.", "The states at the Fermi level are averaged over about 0.1 eV.", "A label such as Er1 counts that element's sites, in the structure's order.", "The formation energy is relative to hcp Er (taken without spin, though weak 5d moments would lower it by about 20 meV per atom), ferromagnetic fcc Ni and diamond Si.", "Our list of phases has no other structure of this formula, so none was compared.", "Er is calculated as trivalent, with its 4f electrons held in the core, so their moment and levels are left out. Its PAW file is pslibrary's, regenerated with an added f projector that was set by agreement with VASP.", "Holding 4f in the core leaves false steps in formation energy from one lanthanide to the next. The energy above the hull mostly cancels these steps. A frozen 4f shell overstates the lanthanides' contraction. In our r²SCAN tests against measured cells, insulators' volumes were typically 2% too large with Pr or Nd and 1 to 2% too small with Dy to Tm, against 0.5% too large with Y, La or Lu."], "structure": {"cell": {"a": 10.215, "b": 4.146, "c": 13.404, "beta": 110.67}, "sites": [["Er", "4i", 0.0306, 0, 0.3807], ["Er", "4i", 0.1011, 0, 0.9213], ["Er", "4i", 0.2479, 0, 0.2279], ["Ni", "4i", 0.2521, 0, 0.598], ["Si", "4i", 0.3613, 0, 0.4572], ["Si", "4i", 0.3849, 0, 0.9235], ["Si", "4i", 0.4527, 0, 0.7634]], "relaxed_in": "r²SCAN", "before_relaxation": {"source": "a calculated one from the Materials Project", "space_group": "C2/m", "cell": {"a": 10.214, "b": 4.146, "c": 13.396, "beta": 110.6}, "sites": [["Er", "4i", 0.0305, 0, 0.3806], ["Er", "4i", 0.1014, 0, 0.9213], ["Er", "4i", 0.247, 0, 0.2279], ["Ni", "4i", 0.2527, 0, 0.5977], ["Si", "4i", 0.3622, 0, 0.457], ["Si", "4i", 0.385, 0, 0.9235], ["Si", "4i", 0.4534, 0, 0.7635]]}}, "values": {"formation_energy_eV_per_atom": -0.888, "energy_above_hull_meV_per_atom": 7, "band_gap_eV": 0.0, "states_at_fermi_level_per_eV_per_atom": 0.54, "unenhanced_sommerfeld_coefficient_mJ_per_K2_per_mol_of_atoms": 1.28, "density_g_per_cm3": 8.06, "volume_Å3_per_atom": 18.97, "magnetic_order_without_4f_moments": "none", "dimensions_of_bonding": 3, "is_polar": false, "nearest_neighbours_Å": {"Ni–Si": 2.36, "Si–Si": 2.48, "Er–Si": 2.88}, "neighbours": {"Er1": "7 Si at 2.88 to 3.16 Å, 4 Ni (2 at 2.98, 1 at 2.99 and 1 at 3.00 Å) and 4 Er (1 at 3.47, 1 at 3.51 and 2 at 3.56 Å)", "Er2": "7 Si at 2.89 to 3.04 Å and 6 Er at 3.42 to 3.67 Å", "Er3": "6 Si (3 at 2.88, 2 at 2.95 and 1 at 3.02 Å), 2 Ni at 3.12 Å and 6 Er at 3.42 to 3.59 Å", "Ni": "4 Si (2 at 2.36, 1 at 2.43 and 1 at 2.51 Å) and 6 Er at 2.98 to 3.12 Å", "Si1": "3 Ni (2 at 2.36 and 1 at 2.51 Å), 1 Si at 2.66 Å and 6 Er at 2.88 to 3.16 Å", "Si2": "2 Si at 2.48 and 2.52 Å (104° apart) and 7 Er at 2.88 to 3.04 Å", "Si3": "1 Ni at 2.43 Å, 1 Si at 2.48 Å (Ni–Si–Si 113°) and 7 Er at 2.88 to 3.02 Å"}, "shortest_distances_of_other_pairs_Å": {"Ni–Ni": 3.34}, "lowest_mixture_of_other_formulas": [{"formula": "Er3Ni2Si3", "space_group": "Cmcm", "share_of_atoms": 0.571, "formation_energy_eV_per_atom": -0.89, "structure_is_from": "Alexandria"}, {"formula": "ErSi", "space_group": "Pnma", "share_of_atoms": 0.429, "formation_energy_eV_per_atom": -0.902, "structure_is_from": "the Materials Project"}], "energy_above_that_mixture_meV_per_atom": 7}, "notes_on_the_results": {"notes": ["The relaxed crystal is itself among the listed phases, one from the Materials Project, and the Materials Project or the COD lists a sample in its space group.", "No lower state came from starting with parallel or opposed spins."]}, "run_times": {"relaxation_and_ground_state": ["The learned potential PET-OMat, first guess at the structure, which DFT may not use (14 atoms): 11 s on 4 vCPUs (AMD EPYC).", "Our DFT code, r²SCAN single point, 2 runs (14 atoms): 13 s (144 k-points, light settings) and 22 s (36 k-points, spin-polarised) on 4 vCPUs (AMD EPYC).", "Our DFT code, r²SCAN single point, 10 runs: from 7 s (14 atoms, 160 k-points, light settings) to 35 s (28 atoms, 80 k-points, spin-polarised, light settings) on 16 vCPUs (AMD EPYC), summing to 3.5 min.", "Our DFT code, r²SCAN relaxation (14 atoms, 144 k-points, 6 steps): 13 s on 16 vCPUs (AMD EPYC).", "Our DFT code, r²SCAN single point with band energies (14 atoms, 200 k-points, bands at 253 k-points): 24 s on 16 vCPUs (AMD EPYC).", "Together these used 68 vCPU-minutes."]}}